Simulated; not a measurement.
{"title": "A matched pair for the selective deposition of Ru: Ru(tmm)(CO)₃, with SiMe₂(tBu)(NMe₂) as the inhibitor, on Ru(0001) and on SiOCH", "precursor": "Ru(tmm)(CO)₃ [tricarbonyl(trimethylenemethane)ruthenium]", "inhibitor": "SiMe₂(tBu)(NMe₂) [(tert-butyl)(dimethylamino)dimethylsilane]", "series": ["Selective deposition: Ru(tmm)(CO)₃ [tricarbonyl(trimethylenemethane)ruthenium], after each inhibitor, on two surfaces. The first is bare Ru(0001), and the second is methylated amorphous SiO₂ (a model of SiOCH), with 2.8 Si–CH₃ and 1.4 OH per nm²"], "method": "Plane-wave PAW DFT, on periodic slabs. Learned potentials quenched any glass and proposed the poses and paths, and r²SCAN+rVV10 refined the lowest, so it gives the structures, bond lengths and charges. The other functionals' energies are single points on those structures, with hybrids only where the slab has a gap. A lower pose or path may exist, and only a few sorts of first reaction were searched. On a layer those were up to three sorts at what is left of the surface, and one attack on the inhibitor.", "known_errors": "Such calculations failed our test of whether they predict a measured selectivity. A kinetic rule, which we fixed beforehand, turned their energies into a call of growth on one surface, on the other, or with no selectivity. It was right for 22 of 50 published cases (44%), where always saying “no selectivity” is right for 25. Of the 25 selective cases it got 6 and had 3 backwards, and it called 9 of the other 25 selective. Where all the functionals agreed it was right for 19 of 38. On 24 further cases it got 11, as does that same guess. This tests the slabs, the energies and that rule together, and says nothing of any one energy's accuracy. The simpler comparisons of rates that are given here weren't tested themselves, and neither they nor the methods' agreement should be read as a forecast of whether or where a film grows. Each surface is one small, ideal patch, which is taken to stay as it is. A rate is that of the most reactive site that was found, however scarce, so a face with few such sites can seem as reactive as one with many. Steps, grain boundaries, dirt, later reactions, the precursor's decomposition in the gas and the growth of nuclei are left out, so a ratio of first steps' rates isn't a film's selectivity. This method's transition states missed our check against measurements: r²SCAN+rVV10 put 18 of 19, mostly of small molecules on silicon and metals, lower against the gas than experiments do, and was off by 0.38 eV on average (76% of their mean size, or 3.7 decades in a rate at 250 °C), and rev-vdW-DF2 by 0.30 eV (59%). A second check judged r²SCAN+rVV10's mean errors by pass marks that we fixed beforehand. Its measurements are mostly of small molecules, and its desorptions mostly of weakly bound ones, near 200 K. The 55 free-energy barriers to desorption from metals were 22% off, mostly too high, which passes, but is no better than guessing one value for all (rev-vdW-DF2 was 30% off, mostly too low, and misses). Without Au and Ag r²SCAN+rVV10's error is 32%, which would miss. The 31 on bare oxides and graphite were 18% off, which passes (rev-vdW-DF2 was 29% off, and misses). The 20 prefactors of desorption were 1.5 decades off, mostly too high, which only just passes, but is no better than guessing one value for all. The 16 free-energy barriers to a first reaction on metals were 26% off, mostly too low, which misses (rev-vdW-DF2 was 26% off, mostly too low, and misses). The 14 free-energy barriers to a layer's decomposition on metals were 51% off, mostly too high, which misses, and is no better than guessing one value for all (rev-vdW-DF2 was 50% off, and misses). The worst was four times too high, in a perfect layer that left its fragments no free site, and 3 more layers gave no value. The 10 chances that a precursor reacts at a collision were 4.2 decades off, too high in 8, which misses, and is no better than guessing one value for all (rev-vdW-DF2 was 4.0 decades off, too high in 8, and misses). About half of those references are our estimates from the dose that saturates a face, whereas the calculation is for its best site. The 12 chances that H₂ or CH₄ reacts at a collision with a metal were 1.6 decades off, too high in 12, which passes (rev-vdW-DF2 was 1.0 decades off, too high in 10, and passes). The 43 full layers' densities were 27% off, which misses. On metals the outcome was right for 42 of 43 molecules that react on heating, and 18 of 27 that leave whole, which misses. Another 5 of its slowest cases hadn't ended. No rate was checked for a precursor of Mo, Ru or Hf, on a native oxide, or for any precursor on a layer. The SiOCH slab may not be in its lowest form. ", "definitions": "Energies are electronic ones, in eV, with no zero-point term. A binding energy, a top and a reaction energy count from the surface and the molecule apart, and are negative where they lie lower. A reaction's top is its highest saddle, or what stands in for one, and its products may lie higher still. Its barrier is that top above the whole molecule's bound state, as it's given. No barrier was searched between that state and the gas or a path's start, so the desorption barrier is taken as the binding's size. A reaction's values are those of the site where its path was followed, and its product may lie lower at another. A table of the fastest reaction's rates takes each method's own fastest at each temperature. But on a layer each reaction's way in from the gas was followed too, and gives the top where it's the harder step. A layer's loss counts from the intact layer, with any co-reactant apart. It's that of one of the better-held molecules, so a weaker one may go sooner, and the last ones later. A method that has no value for it is given r²SCAN+rVV10's in the fates. Those and the uptakes are a freshly dosed layer's, before any co-reactant. A star marks what is bound to the surface, and ·H a molecule or ligand that has taken up a hydrogen.", "rates": {"about": "Rates are by transition-state theory, from each named method's energies on r²SCAN+rVV10's structures, with a value for each temperature. The spread is the range of the methods' logarithms. rev-vdW-DF2 and optB88-vdW are close kin, so their agreement shows little. Gases are ideal, with their translation, rigid rotation, symmetry number and spin. Calculated vibrations are r²SCAN+rVV10's harmonic ones, of the whole molecule and of the surface's light atoms that it engages. A small imaginary one counts as real, and any under 50 cm⁻¹ is raised to that. Estimated vibrations come from a rule of ours, which turns a gas's rigid motions into soft vibrations and is fitted to calculated ones, so their prefactors are only typical ones. On 919 calculated states, most of them outside that fit, it misses the free energy's thermal part by 12% on average (about 13-fold in a rate at 280 °C), and by far more with bulky ligands, so it's shifted to match a like calculated state where there is one. For a bulky precursor that is bonded or reacting on an insulator's layer, that shift instead comes from fits of ours to how tightly its structure is held, made on about 4,000 calculated states. With each face left out in turn, they miss those states' thermal part by 5% on average (about threefold in a rate at 250 °C). They're less sure in the most crowded states, and at a top that is no saddle. On a conductor's layer the same fits are used, and are less sure, since they were made on insulators. They're corrected there by half of their mean miss on the clean face, for that precursor or else for others. Every site is taken to cover 0.2 nm², to match the calculated one, to ignore its neighbours and to trap each molecule that strikes it while it's empty. Desorption follows from that by detailed balance. “At once” marks a constant over kT/h, about 10¹³ s⁻¹, where this theory fails and no spread is given. A reaction's rate is how fast an unreacted site is converted for good, if that were its only reaction. A product can fall back until its by-product leaves, or until a further step uses it up, which is assumed to take a second. Only the time that a site spends unreacted is counted, unless a reaction's note says otherwise, so a rate can exceed that step's. A reaction with no barrier, whose product lies below the bound molecule, is taken straight from the gas, with no wait as that molecule, so its rate is an upper limit. A layer's group that leaves as a molecule counts as lost only once it's in the gas. An H atom that splits off an arriving molecule on a metal is assumed not to return. The rate includes the wait for a molecule, so it can't exceed the collisions, and methods that all reach that limit may still differ on the barrier. Tunnelling, other conformers and a weakly bound molecule's free gliding are left out, so the spread isn't the whole error. These are single steps on an ideal face, and not rates of growth.", "celsius": [150, 250, 350], "pressures_Pa": {"precursor": 10, "inhibitor": 100}}, "surfaces": {"Ru(0001)": {"is": "bare Ru(0001)", "work_function_eV": {"r²SCAN+rVV10": 5.15}}, "SiOCH": {"is": "methylated amorphous SiO₂ (a model of SiOCH), with 2.8 Si–CH₃ and 1.4 OH per nm²", "note": "This is one patch of 1.5 nm² of one glass, whose sites differ from each other and from other patches'. It has strained small rings, and hollows about 5 Å deep. Its methyls are all on top, where a real low-k film also has them inside, and often pores.", "slab's_band_edges_from_the_vacuum_eV": {"r²SCAN+rVV10": {"highest_filled": -7.73, "lowest_empty": -1.43}, "HSE06-D3(BJ)": {"highest_filled": -8.57, "lowest_empty": -1.24}}}}, "precursor_on_the_clean_surfaces": {"Ru(0001)": {"cell": "1.01 nm², 64 atoms before the gas, 3×3 k-points and 540 eV", "doubts": ["Some of these results are doubtful; see the notes after them."], "whole_molecule": {"held_by": "10 bonds between its C and the face's Ru, 3 bonds between its Ru and the face's Ru and 1 bond between its O and the face's Ru", "shortest_distances_Å": {"its C to the face's Ru": 2.0, "its Ru to the face's Ru": 2.66, "its O to the face's Ru": 2.19}, "its_most_stretched_bond": "Ru–C, by 61%", "bader_charge_of_the_bound_molecule_e": -1.39, "binding_energy_eV": {"r²SCAN+rVV10": -4.17, "rev-vdW-DF2": -3.54, "optB88-vdW": -3.2, "spread": "0.97 eV (23%)"}, "vibrations": "calculated", "desorption": {"log10_prefactor_per_second_at_250_C": 18.9, "log10_rate_constant_per_second": {"r²SCAN+rVV10": [-32.3, -22.5, -15.8], "rev-vdW-DF2": [-24.7, -16.3, -10.7], "optB88-vdW": [-20.7, -13.1, -8.0], "spread": [11.6, 9.4, 7.8]}}}, "fastest_reaction_by_r²SCAN+rVV10_at_250_C": {"equation": "Ru(tmm)(CO)₃ → C₇H₅O₃Ru* + H*, by C–H scission", "doubts": ["Its top is the highest structure on the lowest way through all that DFT's search calculated, and may be no true saddle.", "Some of these results are doubtful; see the notes after them."], "sort": "scission of one of its C–H bonds", "lengths_at_its_top_Å": {"C–H, parting": 1.57}, "bader_charge_of_the_gas's_atoms_at_its_end_e": -1.74, "barrier_eV": {"r²SCAN+rVV10": 0.26, "rev-vdW-DF2": 0.26, "optB88-vdW": 0.31, "spread": "0.05 eV (19%)"}, "top_eV": {"r²SCAN+rVV10": -3.91, "rev-vdW-DF2": -3.27, "optB88-vdW": -2.89, "spread": "1.02 eV (26%)"}, "reaction_energy_eV": {"r²SCAN+rVV10": -4.55, "rev-vdW-DF2": -3.88, "optB88-vdW": -3.49, "spread": "1.06 eV (23%)"}, "vibrations": "calculated", "log10_prefactor_per_second_at_250_C": 13.1, "notes_on_the_results": {"doubts": ["An approximate top stands in for its transition state, so its rate is rough."]}}, "log10_rate_of_the_fastest_reaction_per_site_per_second": {"r²SCAN+rVV10": [4.2, 4.2, 4.1], "rev-vdW-DF2": [4.2, 4.2, 4.1], "optB88-vdW": [4.2, 4.2, 4.1], "spread": [0.0, 0.0, 0.0]}, "other_reactions": [{"equation": "Ru(tmm)(CO)₃ → Ru(tmm)(CO)₂* + CO*", "doubts": ["Some of these results are doubtful; see the notes after them."], "r²SCAN+rVV10": {"reaction_energy_eV": -4.26}, "notes_on_the_results": {"doubts": ["At 250 °C its product mostly falls back.", "Its top has no imaginary vibration among the atoms that were moved, so it's very flat, or needs more of the face to move.", "Its reaction energy is that of a lower form of the product, to which no way was calculated."]}}], "notes_on_the_results": {"doubts": ["The bound molecule has a bond far longer than in the gas (Ru–C, by 61%), so it's only loosely called whole. Its binding, and the barriers that count from it, are those of a molecule that has already opened or partly come apart."]}}, "SiOCH": {"cell": "1.45 nm², 109 atoms before the gas, 1×1 k-points and 540 eV", "whole_molecule": {"held_by": "1 hydrogen bond between its O and the face's H", "shortest_distances_Å": {"its O to the face's H": 2.1}, "bader_charge_of_the_bound_molecule_e": 0.0, "binding_energy_eV": {"r²SCAN+rVV10": -0.62, "rev-vdW-DF2": -0.55, "optB88-vdW": -0.78, "HSE06-D3(BJ)": -0.7, "ωB97M-V": -0.64, "spread": "0.23 eV (37%)"}, "vibrations": "calculated", "desorption": {"log10_prefactor_per_second_at_250_C": 17.4, "log10_rate_constant_per_second": {"r²SCAN+rVV10": [11.4, 12.6, "at once"], "rev-vdW-DF2": [12.3, "at once", "at once"], "optB88-vdW": [9.5, 11.0, 12.0], "HSE06-D3(BJ)": [10.5, 11.8, 12.7], "ωB97M-V": [11.2, 12.4, "at once"], "spread": [2.8, null, null]}}}, "fastest_reaction_by_r²SCAN+rVV10_at_250_C": {"equation": "O–H* + Ru(tmm)(CO)₃ → O–Ru(CO)₃(tmm·H)*", "doubts": ["Some of these results are doubtful; see the notes after them."], "sort": "addition of the face's O–H to its tmm ligand and its Ru", "lengths_at_its_top_Å": {"O–H, parting": 0.99, "H–C, forming": 1.87, "Ru–O, forming": 2.7}, "bader_charge_of_the_gas's_atoms_at_its_end_e": 0.73, "barrier_eV": {"r²SCAN+rVV10": 1.07, "rev-vdW-DF2": 1.01, "optB88-vdW": 1.0, "HSE06-D3(BJ)": 1.14, "ωB97M-V": 1.27, "spread": "0.27 eV (25%)"}, "top_eV": {"r²SCAN+rVV10": 0.46, "rev-vdW-DF2": 0.47, "optB88-vdW": 0.22, "HSE06-D3(BJ)": 0.44, "ωB97M-V": 0.63, "spread": "0.41 eV (89%)"}, "reaction_energy_eV": {"r²SCAN+rVV10": -0.94, "rev-vdW-DF2": -0.77, "optB88-vdW": -1.09, "HSE06-D3(BJ)": -0.95, "ωB97M-V": -1.05, "spread": "0.32 eV (34%)"}, "vibrations": "calculated", "log10_prefactor_per_second_at_250_C": 13.0, "notes_on_the_results": {"doubts": ["By r²SCAN+rVV10 at 250 °C its product mostly falls back, so its rate rests on the assumed further step, and would be higher if that is quicker.", "Its saddle is very loose, or another motion's.", "Its reaction energy is that of a lower form of the product, to which no way was calculated."]}}, "log10_rate_of_the_fastest_reaction_per_site_per_second": {"r²SCAN+rVV10": [-6.7, -6.1, -7.2], "rev-vdW-DF2": [-6.9, -7.6, -8.6], "optB88-vdW": [-4.0, -4.6, -6.1], "HSE06-D3(BJ)": [-6.5, -6.0, -7.2], "ωB97M-V": [-8.8, -7.3, -6.6], "spread": [4.8, 3.0, 2.5]}, "other_reactions": [{"equation": "Ru(tmm)(CO)₃ → Ru(tmm)(CO)₂* + CO", "r²SCAN+rVV10": {"reaction_energy_with_the_by_product_in_the_gas_eV": 1.17}}]}}, "inhibitor_on_the_clean_surfaces": {"Ru(0001)": {"cell": "1.01 nm², 64 atoms before the gas, 3×3 k-points and 510 eV", "whole_molecule": {"held_by": "1 bond between its N and the face's Ru", "shortest_distances_Å": {"its N to the face's Ru": 2.41}, "its_most_stretched_bond": "Si–N, by 5%", "bader_charge_of_the_bound_molecule_e": 0.03, "binding_energy_eV": {"r²SCAN+rVV10": -1.36, "rev-vdW-DF2": -0.98, "optB88-vdW": -1.03, "spread": "0.38 eV (28%)"}, "vibrations": "calculated", "desorption": {"log10_prefactor_per_second_at_250_C": 19.8, "log10_rate_constant_per_second": {"r²SCAN+rVV10": [3.9, 7.0, 9.0], "rev-vdW-DF2": [8.5, 10.7, 12.2], "optB88-vdW": [7.9, 10.2, 11.7], "spread": [4.6, 3.7, 3.2]}}}, "fastest_reaction_by_r²SCAN+rVV10_at_250_C": {"equation": "SiMe₂(tBu)(NMe₂) → C₈H₂₀NSi* + H*, by C–H scission", "doubts": ["Some of these results are doubtful; see the notes after them."], "sort": "scission of one of its C–H bonds", "lengths_at_its_top_Å": {"C–H, parting": 1.43}, "bader_charge_of_the_gas's_atoms_at_its_end_e": -0.6, "barrier_eV": {"r²SCAN+rVV10": 0.33, "rev-vdW-DF2": 0.36, "optB88-vdW": 0.47, "spread": "0.14 eV (42%)"}, "top_eV": {"r²SCAN+rVV10": -1.03, "rev-vdW-DF2": -0.62, "optB88-vdW": -0.57, "spread": "0.46 eV (45%)"}, "reaction_energy_eV": {"r²SCAN+rVV10": -2.22, "rev-vdW-DF2": -1.76, "optB88-vdW": -1.65, "spread": "0.57 eV (26%)"}, "vibrations": "calculated", "log10_prefactor_per_second_at_250_C": 12.6, "notes_on_the_results": {"doubts": ["Its reaction energy is that of a lower form of the product, to which no way was calculated."]}}, "log10_rate_of_the_fastest_reaction_per_site_per_second": {"r²SCAN+rVV10": [5.3, 5.3, 5.2], "rev-vdW-DF2": [5.3, 4.6, 3.6], "optB88-vdW": [5.2, 4.1, 3.2], "spread": [0.1, 1.2, 2.0]}, "other_reactions": [{"equation": "SiMe₂(tBu)(NMe₂) → SiMe₂(tBu)* + NMe₂*", "doubts": ["Some of these results are doubtful; see the notes after them."], "r²SCAN+rVV10": {"reaction_energy_eV": -2.34}, "notes_on_the_results": {"doubts": ["On its path the molecule comes near its periodic image, so the values include that contact.", "A path with a saddle 1.21 eV lower was passed over, for its poorer product or its other stages.", "Its reaction energy is that of a lower form of the product, to which no way was calculated."]}}]}, "SiOCH": {"cell": "1.45 nm², 109 atoms before the gas, 1×1 k-points and 540 eV", "whole_molecule": {"held_by": "1 hydrogen bond between its N and the face's H", "shortest_distances_Å": {"its N to the face's H": 1.64}, "bader_charge_of_the_bound_molecule_e": 0.08, "binding_energy_eV": {"r²SCAN+rVV10": -0.86, "rev-vdW-DF2": -0.81, "optB88-vdW": -1.06, "HSE06-D3(BJ)": -0.92, "ωB97M-V": -0.85, "spread": "0.25 eV (29%)"}, "vibrations": "calculated", "desorption": {"log10_prefactor_per_second_at_250_C": 19.1, "log10_rate_constant_per_second": {"r²SCAN+rVV10": [10.1, 11.8, 13.0], "rev-vdW-DF2": [10.6, 12.2, "at once"], "optB88-vdW": [7.7, 9.9, 11.3], "HSE06-D3(BJ)": [9.4, 11.2, 12.5], "ωB97M-V": [10.2, 11.9, 13.0], "spread": [2.9, 2.3, null]}}}, "fastest_reaction_by_r²SCAN+rVV10_at_250_C": {"equation": "O–H* + SiMe₂(tBu)(NMe₂) → O–SiMe₂(tBu)* + HNMe₂", "sort": "exchange of its NMe₂ with the face's O–H", "lengths_at_its_top_Å": {"O–H, parting": 1.77, "H–N, forming": 1.03, "Si–O, forming": 2.34}, "barrier_eV": {"r²SCAN+rVV10": 0.58, "rev-vdW-DF2": 0.59, "optB88-vdW": 0.54, "HSE06-D3(BJ)": 0.65, "ωB97M-V": 0.5, "spread": "0.15 eV (26%)"}, "top_eV": {"rev-vdW-DF2": -0.23, "optB88-vdW": -0.52, "HSE06-D3(BJ)": -0.26, "ωB97M-V": -0.35}, "reaction_energy_with_the_by_product_in_the_gas_eV": {"r²SCAN+rVV10": -1.05, "rev-vdW-DF2": -0.96, "optB88-vdW": -1.14, "HSE06-D3(BJ)": -1.13, "ωB97M-V": -1.08, "spread": "0.18 eV (17%)"}, "desorption_barrier_of_the_by_product_eV": {"r²SCAN+rVV10": 0.4, "rev-vdW-DF2": 0.38, "optB88-vdW": 0.55, "HSE06-D3(BJ)": 0.45, "ωB97M-V": 0.44, "spread": "0.17 eV (43%)"}, "vibrations": "calculated", "log10_prefactor_per_second_at_250_C": 11.5}, "log10_rate_of_the_fastest_reaction_per_site_per_second": {"r²SCAN+rVV10": [-1.1, -1.4, -1.6], "rev-vdW-DF2": [-1.7, -1.9, -2.0], "optB88-vdW": [1.8, 0.9, 0.4], "HSE06-D3(BJ)": [-1.3, -1.5, -1.7], "ωB97M-V": [-0.2, -0.7, -1.0], "spread": [3.5, 2.8, 2.4]}}}, "inhibitor_layers": {"Ru(0001)": {"form": "a layer of SiC₈H₂₀N from SiMe₂(tBu)(NMe₂), held by C–Ru and N–Ru bonds (SiMe₂(tBu)(NMe₂) → SiC₈H₂₀N* + ½ H₂)", "molecules_in_the_cell": 3, "molecules_per_nm2": 1.9, "height_Å": 6.8, "bonds_to_the_face": {"C–Ru": {"for_each_molecule": 2.0, "mean_Å": 2.25}, "N–Ru": {"for_each_molecule": 1.0, "mean_Å": 2.37}}, "share_of_the_face_hidden_from_above": 0.89, "widest_opening_from_above_Å": 1.7, "widest_opening_with_one_missing_Å": 6.9, "energy_of_adding_the_first_eV": {"r²SCAN+rVV10": -1.62, "rev-vdW-DF2": -1.28, "optB88-vdW": -1.25, "spread": "0.37 eV (23%)"}, "loss_by_heat": {"equation": "C₈H₂₀NSi* → CH₂* + C₇H₁₈NSi*", "doubts": ["Only the scission of one of each molecule's Si–C bonds was searched. Its other bonds may part far sooner.", "Some of these results are doubtful; see the notes after them."], "top_eV": {"r²SCAN+rVV10": 0.5, "rev-vdW-DF2": 0.49, "optB88-vdW": 0.53, "spread": "0.04 eV (8%)"}, "reaction_energy_eV": {"r²SCAN+rVV10": 0.22, "rev-vdW-DF2": 0.26, "optB88-vdW": 0.34, "spread": "0.12 eV (55%)"}, "vibrations": "calculated and estimated", "log10_rate_of_crossing_its_top_per_molecule_per_second": {"r²SCAN+rVV10": [7.0, 8.2, 8.9], "rev-vdW-DF2": [7.2, 8.3, 9.0], "optB88-vdW": [6.6, 7.8, 8.7], "spread": [0.6, 0.5, 0.3]}, "notes_on_the_results": {"doubts": ["By r²SCAN+rVV10 at 250 °C its product mostly falls back, so its rate of crossing is an upper limit on its decomposing by this path.", "In C₈H₂₀NSi* → CH₂* + C₇H₁₈NSi* nothing was followed to the gas. Its products lie where the path ended, which may be far above their lowest places. So the molecule may decompose nearly as fast as it crosses that top."]}}}, "SiOCH": {"form": "a layer of SiC₆H₁₅ from SiMe₂(tBu)(NMe₂), held by Si–O bonds, in place of some of the face's H (SiMe₂(tBu)(NMe₂) + H* → SiC₆H₁₅* + C₂H₇N)", "doubts": ["Some of these results are doubtful; see the notes after them."], "molecules_in_the_cell": 1, "molecules_per_nm2": 0.7, "height_Å": 4.2, "bonds_to_the_face": {"Si–O": {"for_each_molecule": 1.0, "mean_Å": 1.65}}, "share_of_the_face_hidden_from_above": 0.3, "widest_opening_from_above_Å": 9.1, "face's_protons_left_in_the_cell": {"O–H": 1}, "energy_of_adding_the_first_eV": {"r²SCAN+rVV10": -1.1, "rev-vdW-DF2": -1.02, "optB88-vdW": -1.21, "HSE06-D3(BJ)": -1.2, "ωB97M-V": -1.14, "spread": "0.19 eV (17%)"}, "notes_on_the_results": {"doubts": ["The layer that we call full hides 30% of the face, not counting the face's own groups, and has an opening 9.1 Å wide. One more molecule can be added, and only our criterion on its energy stops the layer there."]}}}, "precursor_on_a_full_layer": {"Ru(0001)": {"note": "These take the layer as given, though r²SCAN+rVV10 doesn't show it to stay at 150 or 250 or 350 °C.", "cell": "1.57 nm², with 190 atoms in the slab and its layer, 2×2 k-points and a cutoff of 540 eV", "not_searched": ["No attack on the inhibitor was searched, since none of the usual sorts suits it and this precursor."], "whole_molecule": {"held_by": "no bond or hydrogen bond, going by distances", "shortest_distances_Å": {"its O to an inhibitor's H": 2.59}, "height_of_its_Ru_above_the_undisturbed_layer's_highest_heavy_atom_Å": 1.4, "bader_charge_of_the_bound_molecule_e": -0.01, "binding_energy_eV": {"r²SCAN+rVV10": -0.63, "rev-vdW-DF2": -0.54, "optB88-vdW": -0.79, "spread": "0.25 eV (40%)"}, "vibrations": "estimated", "desorption": {"log10_prefactor_per_second_at_250_C": 17.6, "log10_rate_constant_per_second": {"r²SCAN+rVV10": [11.4, 12.6, "at once"], "rev-vdW-DF2": [12.5, "at once", "at once"], "optB88-vdW": [9.5, 11.1, 12.1], "spread": [3.0, null, null]}}}, "fastest_reaction_by_r²SCAN+rVV10_at_250_C": {"equation": "Ru(tmm)(CO)₃ → C₇H₅O₃Ru* + H*, by C–H scission", "doubts": ["Some of these results are doubtful; see the notes after them."], "sort": "scission of one of its C–H bonds", "lengths_at_its_top_Å": {"C–H, parting": 1.47}, "barrier_eV": {"r²SCAN+rVV10": 1.38, "rev-vdW-DF2": 1.67, "optB88-vdW": 1.8, "spread": "0.42 eV (30%)"}, "top_eV": {"r²SCAN+rVV10": 0.76, "rev-vdW-DF2": 1.14, "optB88-vdW": 1.01, "spread": "0.38 eV (50%)"}, "reaction_energy_eV": {"rev-vdW-DF2": 0.17, "optB88-vdW": 0.05}, "vibrations": "estimated", "log10_prefactor_per_second_at_250_C": 11.7, "notes_on_the_results": {"doubts": ["By r²SCAN+rVV10 at 250 °C its H could return within a second, so its rate holds only if that H is carried off.", "Its saddle wasn't followed down to the reactants and the products.", "The search moved inhibitors by up to 3.7 Å across the face, and the energies include that. No barrier to those moves was calculated, so the layer may block more than this shows."]}}, "log10_rate_of_the_fastest_reaction_per_site_per_second": {"r²SCAN+rVV10": [-9.5, -8.1, -7.1], "rev-vdW-DF2": [-14.0, -11.7, -10.1], "optB88-vdW": [-9.8, -8.2, -7.1], "spread": [4.5, 3.6, 3.0]}, "notes_on_the_results": {"doubts": ["The whole precursor binds more strongly once it has entered between the inhibitors, which is listed as a reaction."]}}, "SiOCH": {"cell": "1.45 nm², with 130 atoms in the slab and its layer, 1×1 k-points and a cutoff of 540 eV", "not_searched": ["No attack on the inhibitor was searched, since none of the usual sorts suits it and this precursor."], "whole_molecule": {"held_by": "no bond or hydrogen bond, going by distances", "shortest_distances_Å": {"its O to the face's H": 2.6}, "height_of_its_Ru_above_the_undisturbed_layer's_highest_heavy_atom_Å": -0.8, "bader_charge_of_the_bound_molecule_e": 0.0, "binding_energy_eV": {"r²SCAN+rVV10": -0.58, "rev-vdW-DF2": -0.52, "optB88-vdW": -0.77, "HSE06-D3(BJ)": -0.64, "ωB97M-V": -0.63, "spread": "0.25 eV (43%)"}, "vibrations": "estimated", "desorption": {"log10_rate_constant_per_second": {"r²SCAN+rVV10": [12.0, "at once", "at once"], "rev-vdW-DF2": [12.7, "at once", "at once"], "optB88-vdW": [9.7, 11.2, 12.2], "HSE06-D3(BJ)": [11.3, 12.5, "at once"], "ωB97M-V": [11.4, 12.6, "at once"], "spread": [3.0, null, null]}}}, "fastest_reaction_by_r²SCAN+rVV10_at_250_C": {"equation": "O–H* + Ru(tmm)(CO)₃ → O–Ru(CO)₃(tmm·H)*", "doubts": ["Some of these results are doubtful; see the notes after them."], "sort": "addition of the face's O–H to its tmm ligand and its Ru", "lengths_at_its_top_Å": {"O–H, parting": 1.13, "H–C, forming": 1.51, "Ru–O, forming": 2.21}, "barrier_eV": {"r²SCAN+rVV10": 1.78, "rev-vdW-DF2": 1.83, "optB88-vdW": 1.75, "HSE06-D3(BJ)": 1.89, "ωB97M-V": 1.95, "spread": "0.20 eV (11%)"}, "top_eV": {"r²SCAN+rVV10": 1.21, "rev-vdW-DF2": 1.31, "optB88-vdW": 0.98, "HSE06-D3(BJ)": 1.25, "ωB97M-V": 1.33, "spread": "0.35 eV (29%)"}, "reaction_energy_eV": {"rev-vdW-DF2": 0.44, "optB88-vdW": 0.06, "HSE06-D3(BJ)": 0.3, "ωB97M-V": 0.13}, "vibrations": "estimated", "log10_prefactor_per_second_at_250_C": 12.5, "notes_on_the_results": {"doubts": ["By r²SCAN+rVV10 at 250 °C its product mostly falls back, so its rate rests on the assumed further step, and would be higher if that is quicker."]}}, "log10_rate_of_the_fastest_reaction_per_site_per_second": {"rev-vdW-DF2": [-19.9, -18.7, -17.4], "optB88-vdW": [-15.4, -15.1, -13.2], "HSE06-D3(BJ)": [-18.3, -17.4, -15.7], "ωB97M-V": [-16.9, -15.8, -13.6]}}}, "precursor_on_a_layer_with_one_molecule_missing": {"Ru(0001)": {"note": "These take the layer as given, though r²SCAN+rVV10 doesn't show it to stay at 150 or 250 or 350 °C.", "cell": "1.57 nm², with 160 atoms in the slab and its layer, 2×2 k-points and a cutoff of 540 eV", "not_searched": ["No further reaction was searched, since in the learned potential the precursor reacts freely with the face itself."], "whole_molecule": {"held_by": "bonding of its C to the face's Ru, bonding of its Ru to the face's Ru and bonding of its O to the face's Ru", "shortest_distances_Å": {"its Ru to the face's Ru": 2.59, "its C to the face's Ru": 2.0}, "height_of_its_Ru_above_the_undisturbed_layer's_highest_heavy_atom_Å": -3.5, "bader_charge_of_the_bound_molecule_e": -1.54, "binding_energy_eV": {"r²SCAN+rVV10": -3.33, "rev-vdW-DF2": -2.72, "optB88-vdW": -2.54, "spread": "0.79 eV (24%)"}, "vibrations": "estimated", "desorption": {"log10_prefactor_per_second_at_250_C": 19.8, "log10_rate_constant_per_second": {"r²SCAN+rVV10": [-19.5, -12.0, -6.9], "rev-vdW-DF2": [-12.3, -6.1, -2.0], "optB88-vdW": [-10.1, -4.4, -0.5], "spread": [9.4, 7.6, 6.4]}}}, "fastest_reaction_by_r²SCAN+rVV10_at_250_C": {"equation": "Ru(tmm)(CO)₃ → its products* (Ru–C parted)", "doubts": ["Some of these results are doubtful; see the notes after them."], "sort": "the reaction of a pose as DFT relaxed it", "reaction_energy_eV": {"r²SCAN+rVV10": -3.68, "rev-vdW-DF2": -3.09, "optB88-vdW": -3.18, "spread": "0.59 eV (16%)"}, "vibrations": "estimated", "notes_on_the_results": {"doubts": ["No barrier was found on the path to its product, so its rate is an upper limit.", "That nothing hinders its way from the gas is the learned potential's finding alone."]}}, "log10_rate_of_the_fastest_reaction_per_site_per_second": {"r²SCAN+rVV10": [4.2, 4.2, 4.1], "rev-vdW-DF2": [4.2, 4.2, 4.1], "optB88-vdW": [4.2, 4.2, 4.1], "spread": [0.0, 0.0, 0.0]}, "other_reactions": [{"equation": "Ru(tmm)(CO)₃ → Ru(tmm)(CO)₂* + CO*", "doubts": ["Some of these results are doubtful; see the notes after them."], "r²SCAN+rVV10": {"reaction_energy_eV": -4.01}, "notes_on_the_results": {"doubts": ["Its saddle wasn't followed down to the reactants and the products."]}}]}, "SiOCH": "The cell holds one molecule, so this is the clean surface."}, "comparison": {"about": "These are calculated steps on ideal slabs, and no forecast of whether or where a film grows, even where the methods agree. A rule that we built on such steps called 22 of 50 published cases of selective deposition rightly (44%), where always saying “no selectivity” gets 25. What follows comes from the same states as the rates above. The precursor's uptake is how often an empty site gains it for at least a second. Where the bound molecule stays that long, every collision is assumed to count, less any that a calculated saddle before that state turns back. Otherwise it's the collisions times the chance of its likeliest reaction that leaves its central atom there. It has a range where a product can fall back or carry that atom off, or where the whole molecule, if it ignored its neighbours, would fill most sites but leaves within a second, as the further step that uses that state up takes a second or no time. Where r²SCAN+rVV10 has a by-product leave within that second, its calculated exit is the further step, and gives no range. By our own criterion the inhibitor stays where a lone molecule takes the layer's form within 100 s at 100 Pa, and then can't return to the gas within a second. A form that loses an H to a metal, or an acidic one to a bare metallic nitride's N or a metal's adsorbed O (whose hop to the metal is assumed), stays instead unless it's over 0.2 eV uphill in free energy, with that H adsorbed or gone as H₂ at 0.1 Pa, and always where we lack the H's energy. The layer is then taken to be complete, unless heat removes one of its molecules, or takes one over the top of a scission on a metal (other than a β hydrogen's), within a second, which may only thin it, and the precursor then has no rate. Nor has it where a form that wouldn't last crosses such a top, or loses one of two fragments other than H, sooner than it returns to the gas. Otherwise, where no form stays the surface is taken to be clean, though a few molecules may still break there, and where only another form does, whose layer wasn't calculated, the precursor has no rate. A layer is full by our own cut-off on what a further molecule gains, and a missing molecule's site is as it was before the inhibitor came. Further bonds, cross-links and reactions of a molecule's leftover ligands are left out, and only a few sorts of loss were searched. A form that has given off a by-product is assumed not to return, though on a hydroxylated oxide it might, by taking a neighbouring OH's proton.", "the_inhibitor's_fate": {"Ru(0001)": {"note": "These leave out a possible way of decomposing, which wasn't searched.", "r²SCAN+rVV10": ["thins or decomposes", "thins or decomposes", "thins or decomposes"], "rev-vdW-DF2": ["thins or decomposes", "thins or decomposes", "thins or decomposes"], "optB88-vdW": ["thins or decomposes", "thins or decomposes", "thins or decomposes"]}, "SiOCH": {"note": "These leave out its decomposition, which has no calculated rate.", "r²SCAN+rVV10": ["stays", "stays", "stays"], "rev-vdW-DF2": ["stays", "stays", "stays"], "optB88-vdW": ["stays", "stays", "stays"], "HSE06-D3(BJ)": ["stays", "stays", "stays"], "ωB97M-V": ["stays", "stays", "stays"]}}, "log10_of_the_precursor's_uptake_on_Ru(0001)_over_that_on_SiOCH": {"without the inhibitor": {"r²SCAN+rVV10": [11.0, 10.3, "8.9 to 11.4"], "rev-vdW-DF2": [11.2, "9.9 to 11.8", "9.0 to 12.7"], "optB88-vdW": [8.2, "7.5 to 8.8", "7.0 to 10.2"], "spread": [3.0, 3.0, 2.5]}}, "at_250_C": {"the inhibitor": "By r²SCAN+rVV10, on Ru(0001) the inhibitor thins or decomposes, and on SiOCH it stays. On Ru(0001) heat breaks up a better-held molecule of the layer in very roughly 10^-8 s (C₈H₂₀NSi* → CH₂* + C₇H₁₈NSi*, +0.2 eV), though its fragments may rejoin. What that leaves can differ from the calculated gap. On SiOCH one more molecule would still lower the free energy, by about 0.4 eV, so a real layer may be denser, and may block better. On SiOCH the layer that we call full hides only 30% of the face, not counting any groups of the face's own. On SiOCH no rate is given for the layer's loss by heat or H₂.", "without the inhibitor": "By r²SCAN+rVV10, on Ru(0001) the precursor binds by 4.2 eV and stays, and is assumed to be taken up at every collision, which is an upper limit, as any barrier on its way in is left out. On Ru(0001) its bound state already has a bond far longer than in the gas, and so is partly reacted. On SiOCH the precursor is taken up by reacting (O–H* + Ru(tmm)(CO)₃ → O–Ru(CO)₃(tmm·H)*), at about 10^-6 s⁻¹. On SiOCH that reaction may have an easier way than the one that is given, so the rate may be too low. Its calculated uptake is at least tenfold faster on Ru(0001) by all 3 methods."}}}